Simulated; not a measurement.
{"formula": "LaAu2Ga2", "space_group": "I4/mmm", "property": "relaxed structure and formation energy", "method": {"name": "r²SCAN", "program": "our DFT code", "known_error": "On alloys and other crystals with few anions or none in our tests, it missed measured formation enthalpies by 0.05 eV per atom and volumes by 1.5% on average. Its competing phases and elements may have used any of our builds. Put on one zero, their energies agreed within 0.13 meV per atom in nine of ten, but about one magnetic run in fifty ended in another state."}, "notes": ["A learned potential took the relaxation's first steps, and DFT finished it. No distortion of lower symmetry was looked for, except any that an order of spins or orbitals brings, so the crystal may be unstable against one.", "The values with spin–orbit coupling rest on a further run, with no atom moved. All the others leave it out. In our tests on six compounds, our DFT code and VASP differed by 0.01 eV per atom on average in the coupling's effect on the formation energy.", "The hull is built from a list of measured and predicted phases of these elements, in the same method. Most of those were relaxed by a learned potential and then loosely by DFT, which in a few left the potential's cell as it was.", "In our tests the cohesive energies of 22 transition metals missed by 0.4 eV per atom on average, and a compound carries its elements' errors in proportion.", "The states at the Fermi level are averaged over about 0.1 eV.", "The formation energy is relative to double hcp La, fcc Au and α-Ga."], "structure": {"cell": {"a": 4.534, "c": 10.161}, "sites": [["La", "2a", 0, 0, 0], ["Au", "4d", 0, 0.5, 0.25], ["Ga", "4e", 0, 0, 0.3781]], "relaxed_in": "r²SCAN", "before_relaxation": {"source": "a calculated one from the Alexandria database", "space_group": "I4/mmm", "cell": {"a": 4.605, "c": 10.344}, "sites": [["La", "2a", 0, 0, 0], ["Au", "4d", 0, 0.5, 0.25], ["Ga", "4e", 0, 0, 0.3787]]}}, "values": {"formation_energy_eV_per_atom": -0.726, "energy_above_hull_meV_per_atom": 34, "cohesive_energy_eV_per_atom": 4.02, "band_gap_eV": 0.0, "states_at_fermi_level_per_eV_per_atom": 0.48, "unenhanced_sommerfeld_coefficient_mJ_per_K2_per_mol_of_atoms": 1.14, "density_g_per_cm3": 10.69, "volume_Å3_per_atom": 20.88, "magnetic_order": "none", "formation_energy_with_spin_orbit_eV_per_atom": -0.743, "band_gap_with_spin_orbit_eV": 0.0, "states_at_fermi_level_with_spin_orbit_per_eV_per_atom": 0.48, "dimensions_of_bonding": 3, "is_polar": false, "nearest_neighbours_Å": {"Ga–Ga": 2.48, "Au–Ga": 2.61, "La–Au": 3.4}, "neighbours": {"La": "8 Au at 3.40 Å and 8 Ga at 3.44 Å", "Au": "4 Ga at 2.61 Å, 4 Au at 3.21 Å and 4 La at 3.40 Å [distorted cuboctahedron]", "Ga": "1 Ga at 2.48 Å, 4 Au at 2.61 Å and 4 La at 3.44 Å"}, "lowest_mixture_of_other_formulas": [{"formula": "La2Au3Ga5", "space_group": "Ibam", "share_of_atoms": 0.733, "formation_energy_eV_per_atom": -0.757, "structure_is_from": "Alexandria"}, {"formula": "La14Au51", "space_group": "P-6", "share_of_atoms": 0.144, "formation_energy_eV_per_atom": -0.712, "structure_is_from": "the Materials Project"}, {"formula": "La2Au6Ga3", "space_group": "R-3c", "share_of_atoms": 0.122, "formation_energy_eV_per_atom": -0.677, "structure_is_by_analogy": true}], "energy_above_that_mixture_meV_per_atom": 14}, "notes_on_the_results": {"notes": ["The crystal lies 34 meV per atom above another structure of this formula, one from Alexandria in space group P4/nmm. That structure has a formation energy of −0.760 eV per atom and 20.8 Å³ per atom, and is listed with 10 atoms in its primitive cell. On its own mesh of k-points, that structure's gap is zero in r²SCAN.", "No lower state came from starting with parallel or opposed spins."]}, "run_times": {"relaxation_and_ground_state": ["The learned potential PET-MAD, first guess at the structure, which DFT may not use (5 atoms): 12 s on 4 vCPUs (AMD EPYC).", "Our DFT code, r²SCAN single point, 11 runs: from 6 s (5 atoms, 400 k-points, light settings) to 37 s (10 atoms, 216 k-points, spin-polarised, light settings) on 4 vCPUs (Intel Xeon), summing to 2.5 min.", "Our DFT code, r²SCAN single point (10 atoms, 256 k-points, spin-polarised, light settings): 10 s on 16 vCPUs (Intel Xeon).", "Our DFT code, r²SCAN relaxation, 2 runs (5 atoms, 6 steps): 13 s (400 k-points) and 25 s (864 k-points) on 4 vCPUs (Intel Xeon).", "Our DFT code, r²SCAN single point with band energies (5 atoms, 432 k-points, bands at 199 k-points): 23 s on 4 vCPUs (Intel Xeon).", "Our DFT code, r²SCAN single point with density of states (5 atoms, 243 k-points, 1,944-point k-mesh for the density of states): 25 s on 4 vCPUs (Intel Xeon).", "Our DFT code, r²SCAN+SOC single point with density of states (5 atoms, 243 k-points, 1,944-point k-mesh for the density of states): 20 s on 16 vCPUs (Intel Xeon).", "Together these used 25 vCPU-minutes."]}}